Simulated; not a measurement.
{"formula": "Si2ON2", "space_group": "Cmc2_1", "property": "relaxed structure and ground state", "method": {"name": "AM05", "program": "VASP 6.6.1", "in_general": "The crystal is relaxed with density functional theory in VASP, a plane-wave PAW code, using AM05, a GGA functional, with spin. DFT starts from a learned potential's guess (PET-MAD or PET-OMat) where that lies near the starting structure, and from the starting structure too where the guess goes far. A few collinear magnetic orders are tried wherever a moment survives, and the relaxation keeps the starting symmetry unless such an order lowers it. All this is at 0 K, for perfectly ordered crystals, without zero-point energy, spin–orbit coupling, a Hubbard U or long-range dispersion forces. VASP gives the energies, forces and stresses, and our own optimiser moves the atoms and the cell, with the stress corrected for the finite cutoff."}, "structure": {"cell": {"a": 8.932, "b": 5.525, "c": 4.872}, "sites": [["Si", "8b", 0.1768, 0.1506, 0], ["O", "4a", 0, 0.2108, 0.0515], ["N", "8b", 0.2187, 0.1239, 0.6551]], "relaxed_in": "AM05", "starting_structure": "a measured one from the Crystallography Open Database", "before_relaxation": {"space_group": "Cmc2_1", "cell": {"a": 8.872, "b": 5.492, "c": 4.849}, "sites": [["Si", "8b", 0.1768, 0.1511, 0], ["O", "4a", 0, 0.2127, 0.0515], ["N", "8b", 0.219, 0.1229, 0.6548]]}}, "values": {"volume_Å3_per_atom": 12.02, "density_g_per_cm3": 2.77, "band_gap_eV": 5.09, "least_direct_gap_eV": 5.09, "magnetic_order": "none"}, "measured": ["Measured at an unlisted temperature: a = 8.872 Å, b = 5.492 Å and c = 4.849 Å (Sjöberg et al., Acta Crystallographica C, 1991; COD 2000185). The relaxed volume is 1.8% larger. In the measured cell, the relaxed fractional coordinates put every atom within 0.01 Å of its measured place."], "notes_on_the_results": {"notes": ["Relaxed Si₂ON₂: space group Cmc2_1, 10 atoms in the primitive cell, 12.02 Å³ per atom, 2.77 g/cm³", "Neighbours: Si has 1 O at 1.63 Å and 3 N (2 at 1.73 and 1 at 1.74 Å) [SiON₃ tetrahedron]. O has 2 Si at 1.63 Å (150° apart). N has 3 Si (2 at 1.73 and 1 at 1.74 Å). The shortest Si–Si distance is 2.95 Å.", "Elemental O couldn't be calculated in AM05, so there is no formation energy.", "Magnetism: no moments survive from a start with parallel spins.", "Band gap (AM05): 5.09 eV, direct, at Γ."]}, "run_times": {"this_calculation": ["VASP, AM05 single point, 2 runs (10 atoms): 30 s (48 k-points, spin-polarised, light settings) and 39 s (180 k-points) on 16 vCPUs (AMD EPYC).", "The learned potential PET-OMat, finite-difference Hessian to precondition DFT's relaxation (10 atoms): 9 s on 4 vCPUs (AMD EPYC).", "VASP, AM05 relaxation (10 atoms, 48 k-points, 3 steps): 2.5 min on 16 vCPUs (AMD EPYC).", "VASP, AM05 single point with band energies (10 atoms, 72 k-points, bands at 104 k-points): 55 s on 16 vCPUs (AMD EPYC).", "Together these used 74 vCPU-minutes."]}}